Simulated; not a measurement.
{"formula": "MgRhAs", "space_group": "P-62m", "property": "relaxed structure and formation energy", "method": {"name": "r²SCAN", "program": "dft", "known_error": "On compounds other than oxides and halides in our tests, it missed measured formation enthalpies by 0.06 eV per atom and volumes by 1.6% on average. Its competing phases and elements may have used any of our builds. Put on one zero, their energies agreed within 0.13 meV per atom in nine of ten, but about one magnetic run in fifty ended in another state."}, "notes": ["A learned potential took the relaxation's first steps, and DFT finished it. No distortion of lower symmetry was looked for, except any that an order of spins or orbitals brings, so the crystal may be unstable against one.", "The hull is built from a list of measured and predicted phases of these elements, in the same method. Most of those were relaxed by a learned potential and then loosely by DFT, which in a few left the potential's cell as it was.", "In our tests the cohesive energies of 22 transition metals missed by 0.4 eV per atom on average, and a compound carries its elements' errors in proportion.", "The states at the Fermi level are averaged over about 0.1 eV.", "A label such as As1 counts that element's sites, in the structure's order.", "The formation energy is relative to hcp Mg, fcc Rh and black As (not its usual form).", "Our list of phases has no other structure of this formula, so none was compared."], "values": {"formation_energy_eV_per_atom": -0.648, "energy_above_hull_meV_per_atom": 59, "cohesive_energy_eV_per_atom": 3.99, "band_gap_eV": 0.0, "states_at_fermi_level_per_eV_per_atom": 0.31, "unenhanced_sommerfeld_coefficient_mJ_per_K2_per_mol_of_atoms": 0.72, "density_g_per_cm3": 7.0, "volume_Å3_per_atom": 15.98, "magnetic_order": "none", "dimensions_of_bonding": 3, "is_polar": false, "nearest_neighbours_Å": {"Rh–As": 2.5, "Mg–As": 2.75}, "neighbours": {"Mg": "5 As (4 at 2.75 and 1 at 2.76 Å) and 6 Rh (2 at 2.94 and 4 at 3.07 Å)", "Rh": "4 As (2 at 2.50 and 2 at 2.54 Å), 2 Rh at 2.76 Å and 6 Mg (2 at 2.94 and 4 at 3.07 Å) [RhAs₄ tetrahedron, angles 97 to 115°]", "As1": "6 Rh at 2.50 Å and 3 Mg at 2.76 Å", "As2": "3 Rh at 2.54 Å and 6 Mg at 2.75 Å [AsRh₃Mg₆ tricapped trigonal prism]"}, "shortest_distances_of_other_pairs_Å": {"Mg–Mg": 3.41}, "lowest_mixture_of_other_formulas": [{"formula": "Mg4Rh7As6", "space_group": "Im-3m", "share_of_atoms": 0.676, "formation_energy_eV_per_atom": -0.699, "structure_is_from": "the Materials Project"}, {"formula": "Mg3As2", "space_group": "Ia-3", "share_of_atoms": 0.214, "formation_energy_eV_per_atom": -0.794, "structure_is_from": "the Materials Project"}, {"formula": "Mg5Rh6As", "space_group": "Immm", "share_of_atoms": 0.11, "formation_energy_eV_per_atom": -0.583, "structure_is_from": "Alexandria"}], "energy_above_that_mixture_meV_per_atom": 59}, "structure": {"cell": {"a": 6.568, "c": 3.849}, "sites": [["Mg", "3f", 0.4196, 0, 0], ["Rh", "3g", 0.7576, 0, 0.5], ["As", "1a", 0, 0, 0], ["As", "2d", "1/3", "2/3", 0.5]], "relaxed_in": "r²SCAN", "before_relaxation": {"source": "a calculated one from the Alexandria database", "space_group": "P-62m", "cell": {"a": 6.678, "c": 3.815}, "sites": [["Mg", "3f", 0.4176, 0, 0], ["Rh", "3g", 0.7548, 0, 0.5], ["As", "1a", 0, 0, 0], ["As", "2d", "1/3", "2/3", 0.5]]}}, "notes_on_the_results": {"notes": ["Through its 5 As, Mg shares edges with 6 Mg and 6 Rh, and corners with 10 Mg (Mg–As–Mg 120 to 138°) and 6 Rh. Through its 4 As, Rh shares edges with 6 Mg and 2 Rh, and corners with 6 Mg and 10 Rh (Rh–As–Rh 101 to 143°).", "No lower state came from starting with parallel spins."]}, "run_times": {"relaxation_and_ground_state": ["The learned potential PET-MAD, first guess at the structure, which DFT may not use (9 atoms): 9 s on 4 vCPUs (Intel Xeon).", "r²SCAN single point, 5 runs (9 atoms): from 10 s (243 k-points, light settings) to 19 s (832 k-points) on 4 vCPUs (AMD EPYC), summing to 67 s.", "r²SCAN relaxation (9 atoms, 360 k-points, 5 steps): 25 s on 4 vCPUs (AMD EPYC).", "r²SCAN single point with band energies (9 atoms, 360 k-points, bands at 144 k-points): 31 s on 4 vCPUs (AMD EPYC).", "Together these used 8.8 vCPU-minutes."]}}